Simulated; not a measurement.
{"formula": "Na2LiI2Br", "space_group": "Cmc2_1", "property": "effective masses", "method": {"name": "r²SCAN+rVV10 without spin–orbit coupling or phonons, as the bare bands' conductivity masses, averaged over each edge's carriers at 300 K", "program": "The DFT code and BoltzTraP2 26.3.1", "known_error": "In our tests against HSE06 with spin–orbit coupling, r²SCAN's mean masses were 8% off for the electrons of 12 semiconductors and 13% off for the holes of nine, which were mostly too light."}, "notes": ["A carrier's mass is the harmonic mean over directions.", "The distance to the next band is the least at one k-point, among the states within 0.1 eV of the edge.", "Spin–orbit coupling on its heavy atoms can change the masses markedly.", "The remaining notes are on the crystal's structure and ground state.", "The gap of a halide in r²SCAN+rVV10 is typically 25 to 35% too narrow, by our tests.", "With spin–orbit coupling a gap in r²SCAN+rVV10 is usually too narrow, so it needn't be nearer the real one than the gap without."], "caution": "The crystal's structure or ground state is in some doubt; see the notes after the results.", "values": {"electron_mass_mₑ": 0.32, "electron_density_of_states_mass_mₑ": 0.31, "effective_density_of_conduction_states_at_300_K_per_cm3": 4.4e+18, "conduction_bottom_at": "Γ", "distance_to_the_next_conduction_band_eV": 0.82, "hole_mass_mₑ": 1.8, "hole_masses_by_direction_mₑ": {"along c": 1.6, "along b": 1.6, "along a": 2.5}, "hole_density_of_states_mass_mₑ": 3.1, "effective_density_of_valence_states_at_300_K_per_cm3": 1.4e+20, "valence_top_at": "Γ", "distance_to_the_next_valence_band_eV": 0.0}, "structure": {"cell": {"a": 17.701, "b": 6.382, "c": 6.367}, "sites": [["Na", "8b", 0.1615, 0.2487, 0], ["Li", "4a", 0, 0.3358, 0.4136], ["I", "8b", 0.158, 0.2476, 0.502], ["Br", "4a", 0, 0.2801, 0.0187]], "relaxed_in": "r²SCAN+rVV10", "starting_structure": "a calculated one from the Alexandria database"}, "ground_state": {"method": "r²SCAN+rVV10", "program": "dft", "energy_above_hull_meV_per_atom": 32, "magnetic_order": "none"}, "notes_on_the_results": {"notes": ["The remaining notes are on the crystal's structure and ground state.", "The crystal's relaxation moved far from the starting structure."]}, "run_times": {"this_property": ["r²SCAN+rVV10 single point with band energies, 6 runs (12 atoms, 36 k-points): from 13 s (bands at 36 k-points) to 47 s (bands at 320 k-points) on 16 vCPUs (Intel Xeon), summing to 2.7 min.", "BoltzTraP2, band interpolation and Boltzmann transport (12 atoms, 9 bands, 557 irreducible k-points): 13 s on 4 vCPUs (Intel Xeon).", "Together these used 44 vCPU-minutes."]}}